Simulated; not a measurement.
{"reaction": "Zn(nPr)Cl → ZnCl + nPr", "what": "Loss of nPr from chloro(propyl)zinc as a radical, in the gas", "ligands": {"nPr": "propyl"}, "about": "Each species is calculated as one uncharged molecule in vacuum, in its lowest form found, whatever its form in a real solid, liquid or vapour. Molecules are chosen to fill series, and some have never been made.", "series": ["Loss of nPr from M(nPr)Cl as a radical, in the gas", "Loss of X from ZnClX as a radical, in the gas", "Loss of nPr from Zn(nPr)Z as a radical, in the gas"], "method": {"program": "The DFT code, in Gaussian basis sets, with all electrons and scalar relativity (X2C).", "structures": "Shapes, conformers and spins were searched with the learned potential OrbMol-v2. The lowest few of each spin were then relaxed in PBE0-D3(BJ), which also gave the harmonic vibrations. That used x2c-TZVPPall on C and H, and the energies' basis on other atoms.", "energies": "Single points on those structures, each with a search for lower electronic states, in x2c-TZVPPall (quadruple zeta from K on) with added diffuse functions, and with no counterpoise correction. Open shells are unrestricted, and so is a singlet where that lowers it. Each species has the spin that is lowest in ωB97M-V, which is the main method. ωB97M(2) is a double hybrid.", "CCSD(T)": "On restricted Hartree–Fock orbitals, in x2c-TZVPPall, plus MP2's change on going to x2c-QZVPPall with added diffuse functions. Hf to Hg instead have cc-pwCVTZ-PP and cc-pwCVQZ-PP, with core potentials. The valence is correlated, with any shells just under it, and the rest is frozen. It isn't extrapolated to a complete basis.", "thermal_terms": "An ideal gas at 1 bar, of rigid rotors with PBE0-D3(BJ)'s unscaled harmonic vibrations. The entropy of modes under about 100 cm⁻¹ is damped by Grimme's formula. Only one conformer counts, so entropies and free energies of floppy molecules are rough. All the methods share these terms, and the spin–orbit shift.", "charges_and_bond_orders": "Intrinsic charges and spin populations come from the DFT code's own form of intrinsic atomic orbitals, and bond orders are Wiberg–Mayer indices in similar orbitals.", "spin_orbit_coupling": "Only degenerate radicals' first-order lowering is counted, from their PBE0 orbitals, or for a free atom from the DFT code's built-in PBE atom."}, "check_against_measurements": "Bonds like this one missed the check: ωB97M-V puts the first bonds of ZnEt2, CdMe2 and HgMe2 15 to 26% over their measured values, and CCSD(T) is high too. On 36 measured main-group bond enthalpies (nearly all to H, halogens or alkyls, and none of them to Ga or In), ωB97M-V is off by a mean of 10 kJ/mol (3.1%), and passes the marks that were set beforehand.", "check_of_the_search": "Of 139 random reactions that were searched again, with 2.5 times the effort and other random starts, 0 of 263 species and 2 of 32 saddles came out over 4 kJ/mol lower. The largest fall in a barrier was 41 kJ/mol (13%). The reaction enthalpies moved by a mean of 0.1 kJ/mol (0.04%). That leaves out 1 whose repeat hadn't ended.", "products_less_reactants": {"enthalpy_at_298_K_kJ_per_mol": {"ωB97M-V": 294.1, "PBE0-D3(BJ)": 280.5, "r²SCAN-D4": 272.8, "ωB97M(2)": 300.2, "CCSD(T)": 312.4}, "agreement": "The 5 values agree on its sign. They span 40 kJ/mol, or 13% of ωB97M-V's.", "its_parts_kJ_per_mol": {"ωB97M-V electronic energy": 305.0, "spin–orbit shift": 0.0, "PBE0-D3(BJ) zero-point energy": -14.2, "heating to 298 K": 3.3}, "PBE0-D3(BJ)_entropy_at_298_K_J_per_mol_K": 167, "ωB97M-V_Gibbs_energy_at_1_bar_kJ_per_mol": {"298 K": 244, "500 K": 209, "700 K": 174}, "D3(BJ)_dispersion's_part_of_PBE0's_value_kJ_per_mol": 7.5}, "the_broken_bond_in_PBE0-D3(BJ)": {"ligand": "nPr", "distances_Å": {"Zn–C": 1.927}, "bond_order": 0.65, "relaxed_force_constant_N_per_m": 225, "ligand's_intrinsic_charge_e": -0.48, "ligand's_Bader_charge_e": -0.3, "electronic_energy_to_part_the_unrelaxed_fragments_kJ_per_mol": 326, "their_relaxation_afterwards_kJ_per_mol": {"the rest": -1, "the ligand": -34}}, "ceilings_on_the_rate": {"method": "A rough ceiling, as no path was searched: the equilibrium constant, times the rate at which the two products would rejoin if every collision of hard spheres 5 Å across did so, and at most kT/h. A barrier to rejoining, a change of spin or the need to line up makes the real rate lower, perhaps by powers of ten. It's the forward rate alone, in the high-pressure limit, so a small molecule at a reactor's pressure can be far slower, and a surface far faster. The rates aren't checked against measurements, and an error of 10 kJ/mol changes one 8-fold at 300 °C. The methods share their entropies, whose error can be tenfold too, and isn't in the spread.", "200 °C": {"log10_of_the_rate_per_s": {"ωB97M-V": -13.8, "PBE0-D3(BJ)": -12.3, "r²SCAN-D4": -11.4, "ωB97M(2)": -14.4, "CCSD(T)": -15.8}, "spread_across_methods_in_powers_of_ten": 4.4, "in_ωB97M-V": {"set_by": "the products' parting", "ΔH_kJ_per_mol": 294, "log10_of_the_prefactor_of_exp(−ΔH/RT)_per_s": 18.7}}, "300 °C": {"log10_of_the_rate_per_s": {"ωB97M-V": -8.1, "PBE0-D3(BJ)": -6.9, "r²SCAN-D4": -6.2, "ωB97M(2)": -8.7, "CCSD(T)": -9.8}, "spread_across_methods_in_powers_of_ten": 3.6, "in_ωB97M-V": {"set_by": "the products' parting", "ΔH_kJ_per_mol": 294, "log10_of_the_prefactor_of_exp(−ΔH/RT)_per_s": 18.7}}, "400 °C": {"log10_of_the_rate_per_s": {"ωB97M-V": -4.1, "PBE0-D3(BJ)": -3.1, "r²SCAN-D4": -2.5, "ωB97M(2)": -4.6, "CCSD(T)": -5.5}, "spread_across_methods_in_powers_of_ten": 3.1, "in_ωB97M-V": {"set_by": "the products' parting", "ΔH_kJ_per_mol": 293, "log10_of_the_prefactor_of_exp(−ΔH/RT)_per_s": 18.6}}}, "species": [{"species": "Zn(nPr)Cl", "name": "chloro(propyl)zinc", "formula": "C3H7ClZn", "spin": "singlet", "starts_relaxed": {"by the learned potential": 32, "by DFT, until clearly higher": 2}, "in_PBE0-D3(BJ)": {"bonds_to_the_centre": [{"ligand": "nPr", "count": 1, "distances_Å": {"Zn–C": 1.927}, "bond_order": 0.65, "relaxed_force_constant_N_per_m": 225, "ligand's_intrinsic_charge_e": -0.48}, {"ligand": "Cl", "count": 1, "distances_Å": {"Zn–Cl": 2.095}, "bond_order": 0.41, "relaxed_force_constant_N_per_m": 239, "ligand's_intrinsic_charge_e": -0.73}], "angles_degrees": {"C–Zn–Cl": [180]}, "centre's_charge_e": {"intrinsic": 1.2, "Bader": 0.91}, "dipole_moment_D": 2.92, "highest_filled_level_eV": -7.96, "orbital_gap_eV": 7.33, "zero_point_energy_kJ_per_mol": 248.1, "entropy_at_298_K_J_per_mol_K": 364, "strongest_harmonic_infrared_bands_[cm⁻¹,km/mol]": [[419, 32], [574, 27], [3027, 53], [3098, 66], [3121, 31]], "atoms_Å": "Zn 0.000 0.000 0.000; C 2.780 1.724 -0.311; C 2.590 0.907 0.955; C 1.744 -0.345 0.744; H 3.433 2.583 -0.145; H 3.222 1.118 -1.107; H 1.824 2.107 -0.685; H 3.573 0.616 1.342; H 2.140 1.536 1.728; H 2.252 -1.033 0.060; H 1.606 -0.890 1.682; Cl -1.901 0.377 -0.796"}}, {"species": "ZnCl", "name": "zinc monochloride", "formula": "ClZn", "spin": "doublet", "⟨S²⟩_in_ωB97M-V": 0.753, "starts_relaxed": {"by the learned potential": 8, "by DFT, until clearly higher": 1}, "in_PBE0-D3(BJ)": {"bonds_to_the_centre": [{"ligand": "Cl", "count": 1, "distances_Å": {"Zn–Cl": 2.141}, "bond_order": 0.5, "relaxed_force_constant_N_per_m": 191, "ligand's_intrinsic_charge_e": -0.76}], "centre's_charge_e": {"intrinsic": 0.76, "Bader": 0.58}, "centre's_intrinsic_spin_population": 0.76, "dipole_moment_D": 2.68, "highest_filled_level_eV": -6.67, "orbital_gap_eV": 3.07, "zero_point_energy_kJ_per_mol": 2.2, "entropy_at_298_K_J_per_mol_K": 244, "strongest_harmonic_infrared_bands_[cm⁻¹,km/mol]": [[376, 42]], "atoms_Å": "Zn 0.000 0.000 0.000; Cl 0.016 0.738 2.009"}}, {"species": "nPr", "name": "propyl radical", "formula": "C3H7", "smiles": "[CH2]CC", "spin": "doublet", "⟨S²⟩_in_ωB97M-V": 0.753}], "run_times": ["search over shapes, conformers and spins, with the learned potential OrbMol-v2, 3 runs (2 to 12 atoms): 15 to 45 s each on 4 vCPUs (AMD EPYC).", "PBE0-D3(BJ) relaxations and vibrations, in the DFT code, 3 runs (2 to 12 atoms): 14 to 230 s each on 4 vCPUs (AMD EPYC).", "single points in four functionals, with PBE0's charges and bond orders, in the DFT code, 3 runs (2 to 12 atoms): 10 to 134 s each on 4 vCPUs (AMD EPYC).", "CCSD(T) in a triple-zeta basis, and MP2 in a quadruple-zeta one, in the DFT code (12 atoms): 92 s on 16 vCPUs (Intel Xeon).", "CCSD(T) in a triple-zeta basis, and MP2 in a quadruple-zeta one, in the DFT code (2 atoms): 9 s on 4 vCPUs (AMD EPYC).", "CCSD(T) in a triple-zeta basis, and MP2 in a quadruple-zeta one, in the DFT code (10 atoms): 22 s on 8 vCPUs (AMD EPYC).", "PBE0-D3(BJ) single points of the two unrelaxed fragments, in the DFT code (2 atoms): 9 s on 4 vCPUs (AMD EPYC)."]}